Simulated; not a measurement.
{"step": "CHNH* → CNH* + H*", "face": "Cu(111)", "about": "Part of a network of reactions for the thermal atomic layer deposition of Cu on itself. The slab was cut from the crystal at rev-vdW-DF2's lattice (a = 3.608 Å), and is 6.2 Å thick, with its lowest 50% of atoms held. In rev-vdW-DF2's tests of this slab with Cl, CO and an adatom, a finer k-mesh than the energies' moved an energy of adsorption by up to 0.02 eV (1.4%), a wider cell (where the site was the same) by 0.03 eV (2.2%), and more held layers by 0.04 eV (3.0%), where the percentages are of those energies' mean size.", "method": "Plane-wave PAW DFT in our DFT code. rev-vdW-DF2 made the structures and vibrations, from starts that learned potentials proposed, and r²SCAN+rVV10, optB88-vdW and RPBE are single points on those structures. optB88-vdW is close kin to rev-vdW-DF2, so their agreement shows little, and RPBE has no dispersion, so it binds large fragments too weakly. A star marks what is adsorbed. Each fragment is alone in its cell on a clean face, where a film that grows is crowded and rough. Energies are electronic, with no zero-point energy unless they say so. The slab is Cu64, with its lowest 32 atoms held, in a cell of 0.90 nm² by 22.5 Å, with a dipole correction. Its k-mesh is 2×2 shifted for structures and 4×4 shifted for energies, which are extrapolated from a Gaussian smearing of 0.2 eV. Each energy had a search for lower electronic states. rev-vdW-DF2's also tested for a magnet, and the other methods have spin only where it found one. Wavenumbers are with the slab held still, so by the reduced mass the stretch of a bond to one of its atoms is too low, by up to about half where that atom is much the lighter. Reactants and products are each at their lowest found, and apart, from runs that aren't among those timed here. Atoms count as bonded within 1.22 times the sum of their covalent radii plus 0.1 Å, and hollows of different stacking aren't told apart.", "search": "The learned potential PET-MAD began 18 scans and 40 guesses with the bonds half made, and refined the lowest, which it also tried at 24 other places. Another learned potential climbed from 32 copies of the lowest tops. DFT tried 3 of the lowest paths, and a lower one may exist. Moves between sites and conformers are taken to be faster than the step. One calculator jumped between all these structures, which is the likely cause of any warning on its trajectory's energy.", "known_errors": ["Against 15 barriers of small molecules on Ru, Rh, Ir and NiAl, derived from measurements (three are those of functionals that match molecular beams, one of them RPBE), the mean absolute error was 0.41 eV (46% of the mean size) in rev-vdW-DF2, 0.50 (55%) in r²SCAN+rVV10, 0.35 (39%) in optB88-vdW and 0.16 (18%) in RPBE. On average rev-vdW-DF2 put the 7 from the gas 0.56 eV (77%) too low, the 5 splittings on the surface 0.29 eV (31%) too low and the 3 recombinations 0.28 eV (22%) too high. In rev-vdW-DF2, 29 differences between them of over 0.2 eV (0.87 on average) were 58% off, and 86% had the right sign. So rev-vdW-DF2 missed our pass mark (0.2 eV and 25%, with differences under 50% off and 85% right in sign). RPBE met it. Trends between faces are barely tested. No measured case had a halogen, a precursor or a large ligand, or was on Mo or a silicide.", "A random 162 steps were searched again on PET-MAD alone, about three times as hard and from another seed. In rev-vdW-DF2 its top was over 0.1 eV lower (about 14% of a typical barrier) in 24, and that much higher in 11. Only 10 of the lower ones were converged saddles that lead to the products, and those were at most 0.5 eV lower.", "As a test of the program alone, VASP made r²SCAN+rVV10 single points on the same structures for 1099 steps of smaller fragments without spin. Its barriers differed from our DFT code's by a mean 0.004 eV (0.6% of their mean size), and by at most 0.03."], "outcome": "The top is a saddle that was converged on DFT's forces, with a negative curvature along its mode. DFT relaxations from its two sides gave the structures before and after it. Those could stop at 0.05 eV/Å, so either may be a shelf and no true minimum.", "top_above_the_reactants_eV": {"rev-vdW-DF2": 0.95, "r²SCAN+rVV10": 1.0, "optB88-vdW": 1.01, "RPBE": 0.82, "range": "0.19 eV, 20% of their mean size (0.06 eV without RPBE)"}, "reaction_energy_eV": {"rev-vdW-DF2": 0.13, "r²SCAN+rVV10": 0.12, "optB88-vdW": 0.17, "RPBE": 0.02, "range": "0.15 eV, 136% of their mean size (0.05 eV without RPBE)", "signs": "too near zero to tell"}, "rates": {"about": "By transition-state theory, at kT/h over the highest in free energy of the top and the two sides, with no tunnelling, diffusion or count of equivalent paths. Where two fragments meet, a constant is per site, and is to be multiplied by both coverages. The adsorbate's atoms vibrate harmonically on a rigid slab, with imaginary modes and those under 50 cm⁻¹ raised to that, which understates the entropy of what is loosely bound.", "°C": [200, 300, 400], "forward": {"rev-vdW-DF2_zero_point_change_to_the_top_eV": -0.21, "rev-vdW-DF2_prefactor_over_the_top_at_300_°C_per_s": "2.0e+13", "log10_rate_constant_per_s": {"rev-vdW-DF2": [5.3, 6.8, 7.9], "r²SCAN+rVV10": [4.8, 6.4, 7.5], "optB88-vdW": [4.7, 6.3, 7.5], "RPBE": [6.7, 8.0, 8.8], "range": [2.0, 1.7, 1.3], "range_without_RPBE": [0.6, 0.5, 0.4]}}, "backward": {"rev-vdW-DF2_zero_point_change_to_the_top_eV": -0.02, "rev-vdW-DF2_prefactor_over_the_top_at_300_°C_per_s": "5.0e+12", "log10_rate_constant_per_s": {"rev-vdW-DF2": [4.2, 5.7, 6.7], "r²SCAN+rVV10": [3.5, 5.2, 6.3], "optB88-vdW": [4.0, 5.6, 6.6], "RPBE": [4.4, 5.9, 6.9], "range": [0.9, 0.7, 0.6], "range_without_RPBE": [0.7, 0.5, 0.4]}}}, "in_rev-vdW-DF2": {"apart": {"CHNH*": "C to 2 Cu; N to 1 Cu", "CNH*": "C to 3 Cu", "H*": "H to 3 Cu"}, "along_the_path": {"before": {"eV_against_the_top_on_the_structures_mesh": -0.38, "parting_C1–H2_Å": 1.12, "bonded": "C to 3 Cu"}, "top": {"eV_against_the_top_on_the_structures_mesh": 0.0, "parting_C1–H2_Å": 1.46, "bonded": "C to 3 Cu; H to 1 Cu"}, "after": {"eV_against_the_top_on_the_structures_mesh": -0.73, "parting_C1–H2_Å": 2.89, "bonded": "C to 3 Cu; H to 3 Cu"}}, "at_the_top": {"bonds_to_the_slab_Å": {"C1–Cu(s)": [2.0, 2.14, 2.14], "H2–Cu(s)": [1.77]}, "own_bonds_Å": {"C1–N3": 1.25, "N3–H4": 1.03}, "bader_charge_e": -0.41, "bader_charges_e": {"C1": 0.4, "H2": -0.08, "N3": -1.14, "H4": 0.4}, "work_function_eV": {"clean": 5.02, "with_it": 4.82}, "d_band_centre_of_the_bonded_atoms_when_clean_eV": -2.44, "largest_move_of_a_slab_atom_Å": 0.09, "wavenumbers_cm-1": "743i 89 146 183 238 355 417 776 887 1190 1621 3364", "structure_Å": "C1 0.00 0.00 1.51; H2 -1.18 -0.77 1.14; N3 0.03 0.04 2.76; H4 0.77 0.60 3.20; Cu(s) -0.04 -1.56 0.05; Cu(s) -1.38 0.76 0.06; Cu(s) 1.19 0.72 0.07"}}, "run_times": ["a search for a fragment's poses with the learned potential PET-MAD (68 atoms): 124 s on 16 vCPUs (Intel Xeon).", "a search for a step's saddles with the learned potential PET-MAD (68 atoms): 999 s on 16 vCPUs (AMD EPYC).", "rev-vdW-DF2 search for a saddle and its ends in our DFT code, with the learned potential PET-MAD choosing the steps (68 atoms): 973 s on 16 vCPUs (Intel Xeon).", "rev-vdW-DF2 relaxation of a slab in our DFT code (64 atoms): 33 s on 16 vCPUs (AMD EPYC).", "rev-vdW-DF2 single point on a slab in our DFT code, with a search for lower electronic states, 3 runs (64 to 68 atoms): 61 to 410 s each on 16 vCPUs (AMD EPYC, Intel Xeon).", "r²SCAN+rVV10 single point on a slab in our DFT code, with a search for lower electronic states, 2 runs (64 to 68 atoms): 156 to 489 s each on 16 vCPUs (AMD EPYC, Intel Xeon).", "optB88-vdW single point on a slab in our DFT code, with a search for lower electronic states, 2 runs (64 to 68 atoms): 51 to 107 s each on 16 vCPUs (AMD EPYC, Intel Xeon).", "RPBE single point on a slab in our DFT code, with a search for lower electronic states, 2 runs (64 to 68 atoms): 42 to 56 s each on 16 vCPUs (AMD EPYC).", "searches for saddles and their ends with a learned potential, and not DFT (68 atoms): 6 s on one shared H100.", "rev-vdW-DF2 force constants of an adsorbate by finite differences in our DFT code (68 atoms): 747 s on 16 vCPUs (Intel Xeon)."]}